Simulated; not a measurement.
{"formula": "SbSI", "space_group": "Pnma", "property": "electronic permittivity and Born charges", "method": {"name": "HSE06 perturbation theory, with the ions held, on the structure from r²SCAN+rVV10", "program": "dft", "known_error": "In our tests of HSE06 on 19 crystals without moments, the electronic permittivity was typically 2% from the measured one, and at worst 35% too low."}, "notes": ["Those differ slightly, which adds to the error of any difference between the runs, and can by itself fail a check.", "The indices and the reflectance, at normal incidence, hold well below the gap and above the vibrations, and the polarisability is by Clausius and Mossotti's relation. A single permittivity is a mean over directions, and the single index and the reflectance follow from the mean electronic permittivity. The principal indices are listed lowest first, and the birefringence is their spread.", "Tensors have x along a and y in the plane of a and b, and a Born tensor is that of the atom at its site's listed position, with a row for each direction of the field.", "The structure's stability wasn't tested in HSE06.", "The values leave out spin–orbit coupling.", "The remaining notes are on the crystal's structure and ground state.", "The gap in r²SCAN+rVV10 is typically 20 to 30% too narrow, by our tests.", "With spin–orbit coupling a gap in r²SCAN+rVV10 is usually too narrow, so it needn't be nearer the real one than the gap without."], "caution": "The crystal's structure or ground state is in some doubt; see the notes after the results.", "values": {"electronic_permittivity": 8.68, "refractive_index": 2.95, "principal_refractive_indices": [2.473, 2.884, 3.406], "birefringence": 0.933, "reflectance_below_the_gap": 0.243, "electronic_polarisability_Å3_per_formula_unit": 15.5, "electronic_permittivity_tensor": [[6.11, 0, 0], [0, 11.6, 0], [0, 0, 8.32]], "born_charges_e": [{"site": "Sb", "mean": 4.39, "tensor": [[2.12, 0, -0.12], [0, 7.15, 0], [0.94, 0, 3.92]]}, {"site": "S", "mean": -2.29, "tensor": [[-0.98, 0, 0.06], [0, -4.02, 0], [0.99, 0, -1.88]]}, {"site": "I", "mean": -2.1, "tensor": [[-1.14, 0, 0.66], [0, -3.13, 0], [0.99, 0, -2.04]]}]}, "measured": ["Measured on SbSI (phase not stated): electronic permittivity 10 (along c, 295 K).", "Measured on SbSI (phase not stated): refractive index 2.7 (single crystal, least principal value, typical value).", "Measured on SbSI (phase not stated): refractive index 3.8 (greatest principal value).", "Measured on SbSI (phase not stated): refractive index 2.7 (least principal value)."], "structure": {"cell": {"a": 8.632, "b": 4.086, "c": 10.234}, "sites": [["Sb", "4c", 0.1174, 0.25, 0.1239], ["S", "4c", 0.3459, 0.25, 0.4549], ["I", "4c", 0.0092, 0.25, 0.6731]], "relaxed_in": "r²SCAN+rVV10", "starting_structure": "a measured one from the Crystallography Open Database"}, "ground_state": {"method": "r²SCAN+rVV10", "program": "dft", "energy_above_hull_meV_per_atom": 0, "magnetic_order": "none"}, "notes_on_the_results": {"notes": ["The field's first k-mesh was too coarse, so HSE06's response is from a finer one.", "The remaining notes are on the crystal's structure and ground state.", "Only estimates put some other structures of this formula higher, so one may still be lower. They rest on stored DFT results in the DFT code's r²SCAN, shifted by a fit to the scale of the DFT code's r²SCAN+rVV10. Only the shift depends on structures that a learned potential relaxed."]}, "run_times": {"this_property": ["HSE06 single point (12 atoms, 12 k-points): 20 s on 16 vCPUs (Intel Xeon).", "HSE06 DFPT permittivity and Born charges with their ground state (12 atoms, 12 k-points): 11 min on 16 vCPUs (Intel Xeon).", "r²SCAN DFPT permittivity and Born charges with their ground state (12 atoms, 12 k-points): 1.7 min on 4 vCPUs (AMD EPYC).", "r²SCAN DFPT permittivity and Born charges with their ground state (12 atoms, 40 k-points, further k-points of its own for the field's response): 70 s on 16 vCPUs (AMD EPYC).", "HSE06 DFPT permittivity and Born charges with their ground state (12 atoms, 72 k-points, further k-points of its own for the field's response): 3.8 min on 32 vCPUs (Intel Xeon).", "Together these used 5.4 vCPU-hours."]}}